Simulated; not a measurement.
{"formula": "Ag4BrClF2", "space_group": "Pmmn", "property": "effective masses", "method": {"name": "r²SCAN without spin–orbit coupling or phonons, as the bare bands' conductivity masses, averaged over each edge's carriers at 300 K", "program": "The DFT code and BoltzTraP2 26.3.1"}, "notes": ["A carrier's mass is the harmonic mean over directions.", "The distance to the next band is the least at one k-point, among the states within 0.1 eV of the edge.", "Spin–orbit coupling splits a degenerate valence top, and can make the holes' density-of-states mass lighter.", "Coordinates of k are in the reciprocal axes of the conventional cell.", "The remaining notes are on the crystal's structure and ground state.", "r²SCAN puts Cu's and Ag's filled d levels too high, so such a compound's gap is typically 1 to 2 eV too narrow, and can close."], "caution": "Some of these results are doubtful; see the notes after them.", "structure": {"origin_choice": 2, "cell": {"a": 5.38, "b": 8.185, "c": 7.498}, "sites": [["Ag", "2a", 0.25, 0.25, 0.1269], ["Ag", "2b", 0.25, 0.75, 0.2617], ["Ag", "4e", 0.25, 0.5711, 0.6099], ["Br", "2a", 0.25, 0.25, 0.7593], ["Cl", "2b", 0.25, 0.75, 0.8814], ["F", "4e", 0.25, 0.0351, 0.3368]], "relaxed_in": "r²SCAN", "starting_structure": "a calculated one from the Alexandria database"}, "values": {"electron_mass_mₑ": 0.42, "electron_masses_by_direction_mₑ": {"along a": 0.36, "along c": 0.4, "along b": 0.55}, "electron_density_of_states_mass_mₑ": 0.42, "effective_density_of_conduction_states_at_300_K_per_cm3": 6.9e+18, "conduction_bottom_at": "Γ", "distance_to_the_next_conduction_band_eV": 1.53, "hole_mass_mₑ": 1.4, "hole_masses_by_direction_mₑ": {"along a": 0.58, "along c": 4.0, "along b": 11}, "hole_density_of_states_mass_mₑ": 6.1, "effective_density_of_valence_states_at_300_K_per_cm3": 3.8e+20, "valence_top_at": "zone-boundary point k = (0.5, 0.5, 0.5)", "distance_to_the_next_valence_band_eV": 0.0}, "ground_state": {"method": "r²SCAN", "program": "dft", "energy_above_hull_meV_per_atom": 40, "magnetic_order": "none"}, "notes_on_the_results": {"notes": ["Two bands meet at the valence top, to within 5 meV.", "The gap of these bands, 0.84 eV, is well under HSE06's with spin–orbit coupling, 1.76, so their edges may be other states than the real ones, or have other shapes."], "on_the_method": {"known_error": "These bands' gap is far from HSE06's, which our tests don't cover, and a light band's mass can then be off by a factor of two or more."}}, "run_times": {"this_property": ["r²SCAN single point with band energies, 6 runs (16 atoms, 72 k-points): from 20 s (bands at 39 k-points) to 45 s (bands at 188 k-points) on 16 vCPUs (Intel Xeon), summing to 2.9 min.", "r²SCAN single point with band energies (16 atoms, 72 k-points, bands at 1 k-point): 28 s on 4 vCPUs (Intel Xeon).", "BoltzTraP2, band interpolation and Boltzmann transport (16 atoms, 7 bands, 690 irreducible k-points): 13 s on 4 vCPUs (AMD EPYC).", "Together these used 48 vCPU-minutes."]}}